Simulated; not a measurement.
{"formula": "C10H10O7", "space_group": "P-1", "property": "effective masses", "method": {"name": "r²SCAN+rVV10 without spin–orbit coupling or phonons, as the bare bands' conductivity masses, averaged over each edge's carriers at 300 K", "program": "The DFT code and BoltzTraP2 26.3.1"}, "notes": ["A carrier's mass is the harmonic mean over directions.", "The distance to the next band is the least at one k-point, among the states within 0.1 eV of the edge.", "A density-of-states mass gives the effective density of states at 300 K, and can lie under the conductivity mass where a band isn't parabolic.", "Coordinates of k are in the reciprocal axes of the conventional cell.", "The remaining notes are on the crystal's structure and ground state.", "In a crystal of molecules, the gap in r²SCAN+rVV10 was typically 35 to 45% narrower than by G₀W₀ in our tests."], "caution": "Some of these results are doubtful; see the notes after them.", "structure": {"cell": {"a": 7.539, "b": 8.852, "c": 8.822, "alpha": 113.43, "beta": 108.89, "gamma": 95.63}, "sites": [["C", "2i", 0.005, 0.3053, 0.3101], ["C", "2i", 0.0553, 0.6109, 0.7948], ["C", "2i", 0.0593, 0.546, 0.2504], ["C", "2i", 0.1798, 0.3811, 0.4609], ["C", "2i", 0.1833, 0.146, 0.9284], ["C", "2i", 0.2331, 0.6219, 0.4023], ["C", "2i", 0.2492, 0.6845, 0.9467], ["C", "2i", 0.2485, 0.3036, 0.5834], ["C", "2i", 0.293, 0.5397, 0.5077], ["C", "2i", 0.3485, 0.7911, 0.4499], ["H", "2i", 0.0124, 0.6121, 0.1707], ["H", "2i", 0.0268, 0.1202, 0.8578], ["H", "2i", 0.0876, 0.8146, 0.7229], ["H", "2i", 0.1884, 0.1234, 0.6412], ["H", "2i", 0.2128, 0.0864, 0.0181], ["H", "2i", 0.2465, 0.284, 0.0071], ["H", "2i", 0.4016, 0.0987, 0.8579], ["H", "2i", 0.4249, 0.6283, 0.1199], ["H", "2i", 0.4254, 0.5992, 0.6284], ["H", "2i", 0.4226, 0.0295, 0.3802], ["O", "2i", 0.1326, 0.161, 0.5431], ["O", "2i", 0.2601, 0.0736, 0.7945], ["O", "2i", 0.2954, 0.5811, 0.0178], ["O", "2i", 0.3001, 0.8605, 0.3519], ["O", "2i", 0.3534, 0.8242, 0.9955], ["O", "2i", 0.4047, 0.3745, 0.7142], ["O", "2i", 0.497, 0.1417, 0.3987]], "relaxed_in": "r²SCAN+rVV10", "starting_structure": "a measured one from the Crystallography Open Database"}, "values": {"electron_mass_mₑ": 5.1, "electron_masses_by_direction_mₑ": {"at 6° from a": 2.9, "at 21° from c": 5.3, "at 6° from the normal to the ac plane": 16}, "electron_density_of_states_mass_mₑ": 5.3, "effective_density_of_conduction_states_at_300_K_per_cm3": 3.1e+20, "conduction_bottom_at": "zone-boundary point k = (0, 0.5, 0)", "distance_to_the_next_conduction_band_eV": 0.07, "hole_mass_mₑ": 16, "hole_masses_by_direction_mₑ": {"at 26° from [110]": 9.4, "at 24° from [1−10]": 20, "at 17° from the normal to the ab plane": 29}, "hole_density_of_states_mass_mₑ": 13, "effective_density_of_valence_states_at_300_K_per_cm3": 1.2e+21, "valence_top_at": "near k = (−0.5, 0.46, 0.33)", "distance_to_the_next_valence_band_eV": 0.0}, "ground_state": {"method": "r²SCAN+rVV10", "program": "dft", "energy_above_hull_meV_per_atom": 152, "magnetic_order": "none"}, "notes_on_the_results": {"notes": ["HSE06 puts the valence top at zone-boundary point k = (0.5, 0.5, −0.5), so the holes' masses may differ from these.", "The remaining notes are on the crystal's structure and ground state.", "Its volume ends 6% smaller than in the measured structure from which it began. The calculation leaves out thermal and zero-point expansion."], "on_the_method": {"known_error": "We have no test on crystals of molecules or on bands as narrow as its electrons' and holes', whose masses depend strongly on the functional, and whose real carriers often hop as small polarons."}}, "run_times": {"this_property": ["r²SCAN+rVV10 single point with band energies, 6 runs (54 atoms, 3×3×3 k-mesh): from 6 s (bands at 1 k-point) to 2.7 min (bands at 320 k-points) on 16 vCPUs (Intel Xeon), summing to 5.2 min.", "BoltzTraP2, band interpolation and Boltzmann transport (54 atoms, 11 bands, 330 irreducible k-points): 5 s on 4 vCPUs (AMD EPYC).", "Together these used 84 vCPU-minutes."]}}